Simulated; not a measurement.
{"material": "amorphous SiO₂/largely crystalline HfO₂ with an oxide layer of 50% Hg and 50% Yb", "family": "dipole layers between amorphous silica and largely crystalline hafnia", "design": {"dopant": "Yb", "codopant": "Hg", "share": 50}, "added_cations_1e14_per_cm2": {"Hg": 3.63, "Yb": 3.63}, "method": "Learned potentials made this structure. NEP89 quenched the two films, and PET-MAD relaxed them, and then, with every mass set to 25 u, melted the middle of the stack at 5000 K, held it at 3200 K for 4.5 ps, cooled it to 1400 K in 9 ps and then to 100 K, and relaxed it. r²SCAN in VASP at 420 eV (PAW, Γ point, dipole correction) then relaxed it for up to 12 steps, towards 0.12 eV/Å. Atoms tagged 0 stayed where the potentials put them, and those tagged 2 moved as one body. A threshold shift is the vacuum step of a blank, which is the same stack with a layer of HfO₂, less this stack's. The learned potential is poor for open 4f shells, so it melted Lu in place of Yb, and only the DFT relaxation tells the two apart. There Yb is trivalent, with its 4f electrons held in the core, so their levels are left out of the gap. Our DFT code has no PAW file of Eu, Gd or Yb with 4f in the core, so VASP calculated these cells. The undoped ones are our DFT code's.", "check_against_measurements": "This method missed its check: for six elements, differences between mean shifts were 0.32 V off, where 0.25 was allowed and predicting no change gives 0.44. That supports a large change's direction, and not its size. The other quantities are unchecked. No measured shift was compared for Hg. No measured shift was compared for Yb.", "limits": "There is no silicon channel, gate metal or fixed charge, and the layer was put at the interface by hand. The potentials have no explicit long-range electrostatics. PET-MAD's energies favour large dipoles more than r²SCAN's do, so it probably exaggerates differences between layers. The slab's free faces can set its gap. The melt's height is fixed by an assumed volume for each oxide, which the added thickness mostly repeats.", "note": "This is one small glass. Its step scatters from glass to glass by 0.6 to 1.2 V, depending on the layer, so only the mean of many is a prediction. A state's shares are of its weight inside VASP's PAW spheres, and another division would give other shares.", "zero_of_the_shifts": "The blank only adds HfO₂ to HfO₂, which should shift nothing, yet its vacuum step lies 0.26 ± 0.05 V from that of the stack with no layer, for an unknown cause. So the zero of these shifts is unsure by about that much, and those from the blank were mostly more negative than the measured ones.", "r2SCAN": {"vacuum_step_hafnia_less_silica_eV": -0.143, "slab_gap_eV": 0.259, "highest_filled_state_shares": {"O": 0.94, "Si": 0.0, "Hf": 0.06, "Hg": 0.0, "Yb": 0.0}, "lowest_empty_state_shares": {"O": 0.43, "Si": 0.01, "Hf": 0.05, "Hg": 0.5, "Yb": 0.02}, "threshold_shift_V": -1.715, "largest_force_left_eV_per_angstrom": 0.639, "dopants": {"Hg": {"effective_coordination_number": 2.33, "oxygen_bond_angstrom": 2.192, "share_of_its_oxygens_on_Si": 0.22, "share_of_its_oxygens_on_Hf": 0.67}, "Yb": {"effective_coordination_number": 5.07, "oxygen_bond_angstrom": 2.192, "share_of_its_oxygens_on_Si": 0.25, "share_of_its_oxygens_on_Hf": 0.75}}, "Si_O_Si_bridges": 45, "oxygens_on_one_Si": 6, "O_O_bonds": 0}, "structure_from_the_learned_potentials": {"cell_angstrom": [10.5, 10.5, 29.0], "elements": "O O Si O Si O O O O O Si Si O O O O O O O Si O O Si O O O O O Si O O O O Si O Si O Si O O Si O O O Si O O O Si O Si Si Si Si Si O O O O O O O O O Si Si Si Si O Si O Si Hf O O O Hf Hf O O O O O O Hf Hf O O O O O O O O O O O O O O O Hf Hf O O Hf Hf O O Hf Hf O O O Hf O O Hf Hf Hf O Hf O O O O O Hf O O Hf Hf O Hf O O O O Hf Hf O O Hf Hf Hg O Yb O Yb Hg O O O O O Hg O Hg O O Yb Yb", "tags": "000100110111100000111011001101010000010101100100101111111100111110000000112212212121222121111221222222112111122221221122112121122211211112121112111111111111111111", "positions_angstrom": [[3.497, 2.172, 6.17], [4.709, 10.22, 8.498], [0.591, 2.062, 8.532], [7.382, 2.509, 9.267], [2.102, 1.363, 6.181], [1.678, 7.81, 5.073], [0.77, 2.321, 10.091], [3.773, 3.669, 12.0], [9.574, 1.588, 8.189], [8.862, 0.481, 10.371], [7.01, 4.035, 9.622], [9.235, 5.478, 11.362], [5.82, 4.058, 10.665], [1.025, 2.388, 5.515], [9.637, 4.157, 6.264], [4.038, 8.484, 5.725], [7.383, 0.137, 8.14], [5.687, 0.768, 6.33], [5.118, 8.194, 10.344], [4.709, 4.889, 11.505], [9.572, 6.783, 10.505], [10.448, 8.305, 8.806], [4.846, 0.961, 9.561], [8.296, 4.616, 10.378], [1.365, 6.654, 7.453], [8.922, 6.267, 7.884], [7.694, 8.296, 9.538], [2.399, 7.86, 9.715], [2.509, 8.99, 5.831], [2.482, 1.058, 17.578], [2.26, 10.498, 5.305], [3.69, 1.436, 10.575], [4.19, 7.248, 8.101], [8.236, 1.189, 9.008], [9.948, 6.637, 5.538], [6.011, 10.142, 7.472], [7.526, 5.428, 5.844], [3.942, 7.295, 9.696], [5.747, 3.474, 6.245], [8.3, 0.316, 12.916], [4.978, 2.168, 6.785], [8.527, 5.928, 12.738], [0.129, 4.631, 11.55], [4.911, 2.234, 8.428], [9.001, 5.64, 6.392], [5.22, 5.642, 12.787], [5.216, 6.1, 6.205], [1.629, 1.094, 7.729], [0.392, 3.042, 11.496], [0.963, 3.523, 7.892], [6.51, 9.009, 10.535], [9.082, 7.434, 9.112], [7.557, 9.47, 13.397], [3.257, 2.161, 11.997], [8.396, 6.731, 14.162], [3.945, 5.863, 10.431], [6.951, 8.768, 12.065], [1.652, 2.508, 12.368], [6.573, 4.87, 8.298], [2.074, 9.091, 7.383], [0.349, 0.129, 12.446], [6.07, 0.156, 10.434], [9.54, 2.369, 12.046], [3.508, 1.132, 13.177], [9.464, 0.735, 11.893], [6.244, 4.941, 6.691], [4.938, 7.596, 6.733], [1.471, 7.997, 8.379], [6.199, 8.6, 7.005], [1.042, 6.544, 5.854], [1.518, 5.007, 5.57], [0.704, 3.779, 6.29], [9.634, 6.408, 19.713], [3.227, 9.285, 18.252], [6.279, 6.491, 22.112], [9.779, 3.968, 21.922], [3.459, 3.009, 16.693], [8.029, 5.376, 22.404], [8.025, 9.255, 23.858], [7.912, 5.428, 20.226], [6.279, 3.967, 21.92], [4.734, 1.442, 16.285], [2.778, 6.49, 22.114], [8.251, 8.607, 16.69], [4.528, 5.377, 22.404], [1.027, 0.128, 22.39], [8.032, 6.816, 23.924], [6.008, 7.426, 18.876], [9.778, 1.248, 22.104], [9.692, 5.645, 17.922], [8.728, 8.376, 13.915], [2.968, 2.472, 19.76], [4.493, 4.036, 18.164], [4.526, 9.256, 23.862], [4.529, 6.815, 23.927], [1.74, 3.591, 17.718], [6.276, 9.219, 21.909], [4.527, 4.002, 23.873], [9.779, 6.494, 22.102], [4.526, 1.56, 23.919], [9.779, 9.222, 21.907], [6.279, 7.966, 23.495], [6.06, 5.187, 19.012], [4.703, 10.443, 20.266], [2.778, 9.217, 21.908], [1.613, 0.804, 14.027], [9.836, 9.729, 19.573], [1.069, 0.107, 20.303], [6.906, 6.824, 14.796], [1.027, 5.376, 22.403], [9.779, 7.964, 23.489], [1.029, 4.002, 23.875], [1.028, 1.56, 23.921], [9.863, 1.458, 18.61], [2.778, 7.965, 23.495], [2.778, 1.243, 22.103], [9.389, 6.029, 15.209], [2.883, 0.561, 19.55], [9.778, 2.71, 23.502], [6.278, 2.709, 23.5], [1.046, 7.463, 16.338], [0.536, 1.794, 16.892], [8.027, 4.002, 23.877], [2.298, 6.066, 18.222], [2.777, 3.966, 21.919], [4.468, 5.359, 20.282], [2.486, 9.907, 15.11], [4.527, 0.127, 22.388], [1.024, 6.815, 23.924], [6.278, 1.243, 22.106], [6.51, 7.813, 16.832], [2.768, 4.434, 19.531], [8.028, 1.56, 23.923], [1.752, 7.963, 18.119], [0.862, 5.143, 20.294], [7.273, 3.524, 18.34], [6.451, 5.75, 17.054], [1.027, 9.255, 23.861], [3.892, 10.101, 16.464], [8.028, 0.13, 22.389], [6.169, 10.065, 17.977], [0.256, 9.587, 17.785], [6.462, 9.192, 19.783], [2.778, 2.709, 23.498], [9.805, 2.936, 20.006], [6.78, 3.634, 15.083], [8.243, 4.48, 16.528], [6.547, 10.04, 14.516], [0.867, 5.279, 16.596], [6.701, 1.575, 18.152], [10.475, 0.533, 15.398], [1.922, 2.28, 15.343], [8.0, 0.036, 20.244], [4.795, 8.38, 16.084], [8.471, 8.145, 19.599], [2.077, 7.483, 13.102], [0.537, 7.918, 19.713], [6.628, 1.618, 14.718], [3.539, 4.559, 15.514], [10.022, 3.4, 16.3], [10.077, 8.941, 15.851], [5.384, 5.242, 14.81]]}, "structure_after_r2SCAN": {"cell_angstrom": [10.5, 10.5, 29.0], "elements": "O O Si O Si O O O O O Si Si O O O O O O O Si O O Si O O O O O Si O O O O Si O Si O Si O O Si O O O Si O O O Si O Si Si Si Si Si O O O O O O O O O Si Si Si Si O Si O Si Hf O O O Hf Hf O O O O O O Hf Hf O O O O O O O O O O O O O O O Hf Hf O O Hf Hf O O Hf Hf O O O Hf O O Hf Hf Hf O Hf O O O O O Hf O O Hf Hf O Hf O O O O Hf Hf O O Hf Hf Hg O Yb O Yb Hg O O O O O Hg O Hg O O Yb Yb", "tags": "000100110111100000111011001101010000010101100100101111111100111110000000112212212121222121111221222222112111122221221122112121122211211112121112111111111111111111", "positions_angstrom": [[3.497, 2.172, 6.17], [4.709, 10.22, 8.498], [0.591, 2.062, 8.532], [7.334, 2.487, 9.319], [2.102, 1.363, 6.181], [1.678, 7.81, 5.073], [0.821, 2.27, 10.096], [3.876, 3.619, 11.971], [9.574, 1.588, 8.189], [8.893, 0.46, 10.359], [7.042, 4.054, 9.631], [9.295, 5.413, 11.309], [5.96, 4.287, 10.798], [1.025, 2.388, 5.515], [9.637, 4.157, 6.264], [4.038, 8.484, 5.725], [7.383, 0.137, 8.14], [5.687, 0.768, 6.33], [5.108, 8.162, 10.358], [4.673, 4.949, 11.528], [9.565, 6.779, 10.518], [10.448, 8.305, 8.806], [4.863, 0.947, 9.548], [8.427, 4.541, 10.28], [1.365, 6.654, 7.453], [8.922, 6.267, 7.884], [7.69, 8.269, 9.512], [2.389, 7.852, 9.721], [2.509, 8.99, 5.831], [2.573, 0.871, 17.536], [2.26, 10.498, 5.305], [3.696, 1.414, 10.547], [4.19, 7.248, 8.101], [8.236, 1.189, 9.008], [9.948, 6.637, 5.538], [6.011, 10.142, 7.472], [7.526, 5.428, 5.844], [3.924, 7.296, 9.681], [5.747, 3.474, 6.245], [8.434, 0.158, 12.896], [4.978, 2.168, 6.785], [8.561, 5.76, 12.713], [0.201, 4.594, 11.509], [4.911, 2.234, 8.428], [9.001, 5.64, 6.392], [4.938, 5.785, 12.897], [5.216, 6.1, 6.205], [1.629, 1.094, 7.729], [0.441, 2.995, 11.49], [0.963, 3.523, 7.892], [6.517, 8.969, 10.51], [9.091, 7.423, 9.1], [7.664, 9.322, 13.346], [3.301, 2.126, 11.969], [8.456, 6.567, 14.129], [3.891, 5.852, 10.421], [6.979, 8.677, 12.036], [1.711, 2.49, 12.38], [6.573, 4.87, 8.298], [2.074, 9.091, 7.383], [0.47, 0.071, 12.379], [6.082, 0.123, 10.428], [9.61, 2.298, 12.07], [3.56, 1.055, 13.121], [9.552, 0.665, 11.856], [6.244, 4.941, 6.691], [4.938, 7.596, 6.733], [1.471, 7.997, 8.379], [6.199, 8.6, 7.005], [1.042, 6.544, 5.854], [1.518, 5.007, 5.57], [0.704, 3.779, 6.29], [9.666, 6.292, 19.688], [3.23, 9.151, 18.291], [6.292, 6.39, 22.022], [9.792, 3.867, 21.832], [3.525, 2.88, 16.749], [8.042, 5.274, 22.314], [8.038, 9.154, 23.768], [7.937, 5.318, 20.159], [6.292, 3.865, 21.83], [4.817, 1.352, 16.319], [2.792, 6.389, 22.024], [8.308, 8.368, 16.665], [4.541, 5.275, 22.314], [1.04, 0.027, 22.3], [8.045, 6.715, 23.834], [6.08, 7.258, 18.824], [9.791, 1.146, 22.014], [9.73, 5.5, 17.895], [8.817, 8.202, 13.855], [2.968, 2.362, 19.654], [4.56, 3.914, 18.144], [4.539, 9.154, 23.772], [4.542, 6.714, 23.837], [1.766, 3.443, 17.641], [6.289, 9.118, 21.818], [4.54, 3.901, 23.783], [9.792, 6.392, 22.012], [4.539, 1.459, 23.829], [9.792, 9.121, 21.816], [6.292, 7.864, 23.405], [6.116, 5.076, 19.026], [4.743, 10.351, 20.179], [2.792, 9.115, 21.818], [1.715, 0.686, 13.988], [9.85, 9.573, 19.556], [1.067, -0.012, 20.224], [6.951, 6.675, 14.748], [1.04, 5.275, 22.313], [9.792, 7.862, 23.399], [1.042, 3.901, 23.785], [1.041, 1.458, 23.831], [9.907, 1.289, 18.476], [2.792, 7.864, 23.405], [2.79, 1.142, 22.013], [9.467, 5.924, 15.201], [2.897, 0.442, 19.596], [9.791, 2.608, 23.412], [6.291, 2.607, 23.41], [1.236, 7.335, 16.212], [0.606, 1.695, 16.849], [8.04, 3.9, 23.786], [2.288, 5.933, 18.183], [2.79, 3.865, 21.829], [4.483, 5.261, 20.216], [2.752, 9.713, 15.002], [4.54, 0.026, 22.298], [1.036, 6.714, 23.834], [6.291, 1.142, 22.016], [6.571, 7.656, 16.829], [2.764, 4.353, 19.527], [8.041, 1.459, 23.833], [1.776, 7.832, 18.125], [0.88, 5.043, 20.23], [7.383, 3.379, 18.369], [6.53, 5.583, 17.001], [1.04, 9.153, 23.771], [4.037, 10.038, 16.637], [8.041, 0.028, 22.299], [6.043, 9.805, 17.847], [0.261, 9.318, 17.736], [6.484, 9.042, 19.755], [2.791, 2.608, 23.408], [9.688, 2.797, 19.931], [6.932, 3.461, 15.049], [8.333, 4.278, 16.585], [6.674, 9.863, 14.508], [0.886, 5.164, 16.552], [6.794, 1.383, 18.132], [10.668, 0.295, 15.37], [2.032, 2.095, 15.31], [7.982, -0.079, 20.119], [4.766, 8.185, 16.035], [8.478, 8.023, 19.58], [3.649, 7.596, 14.268], [0.556, 7.778, 19.691], [6.777, 1.441, 14.715], [3.665, 4.402, 15.514], [10.102, 3.253, 16.19], [10.132, 8.705, 15.804], [5.537, 5.002, 14.835]]}, "run_times": ["melt and quench of 2 cells with the learned potential PET-MAD, 64 runs (162 atoms): 2,066 to 5,110 s each on 4 vCPUs (AMD EPYC, Intel Xeon).", "r²SCAN relaxation in VASP, 114 runs (162 atoms): 1,235 to 19,064 s each on 16 vCPUs (AMD EPYC, Intel Xeon).", "HSE06 single point in VASP, 3 runs (162 atoms): 1,603 to 1,974 s each on 16 vCPUs (AMD EPYC)."]}